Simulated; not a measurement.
{"formula": "TlErIn2Br6", "space_group": "R3", "property": "band gap", "method": {"name": "HSE06, without phonons or spin–orbit coupling, but for the values that name the coupling", "program": "Our DFT code (and our DFT code for the ground state's spin–orbit coupling)", "known_error": "In our tests on ten halides of Tl or Pb, HSE06 without spin–orbit coupling missed the measured gap by 0.3 eV on average, either way."}, "notes": ["HSE06's band edges were sought on its k-mesh, at points where the ground state's bands lie at or near their edges, and where its own levels pointed to a narrower gap. So a place that symmetry doesn't fix is usually taken from those bands, and is only rough.", "Real 4f levels can lie within the gap, and absorb light below it.", "In our tests on five halides of Tl or Pb, HSE06's gap with the coupling was 0.4 to 1.0 eV narrower than the measured one.", "Coordinates of k are in the reciprocal axes of the conventional cell.", "The remaining notes are on the crystal's structure and ground state.", "Er is calculated as trivalent, with its 4f electrons held in the core, so their moment and levels are left out. Its PAW file is pslibrary's, regenerated with an added f projector that was set by agreement with VASP."], "caution": "The crystal's structure or ground state is in some doubt; see the notes after the results.", "structure": {"cell": {"a": 8.27, "c": 17.556}, "sites": [["Tl", "3a", 0, 0, 0], ["Er", "3a", 0, 0, 0.473], ["In", "3a", 0, 0, 0.2372], ["In", "3a", 0, 0, 0.7618], ["Br", "9b", 0.0222, 0.4136, 0.2186], ["Br", "9b", 0.0753, 0.6686, 0.0386]], "relaxed_in": "r²SCAN+rVV10", "starting_structure": "a calculated one from the Alexandria database"}, "values": {"band_gap_eV": 3.57, "gap_type": "indirect", "valence_top_at": "zone-boundary point k = (0, 0, 1.5)", "conduction_bottom_at": "near k = (0.44, −0.22, 1.33)", "least_direct_gap_eV": 3.65, "least_direct_gap_at": "near k = (0.31, −0.06, 1.44)", "band_gap_with_spin_orbit_eV": 3.39, "least_direct_gap_with_spin_orbit_eV": 3.45}, "ground_state": {"method": "r²SCAN+rVV10", "program": "Our DFT code, and our DFT code for spin–orbit coupling", "energy_above_hull_meV_per_atom": 39, "band_gap_eV": 3.1, "band_gap_with_spin_orbit_eV": 2.92, "magnetic_order_without_4f_moments": "none"}, "notes_on_the_results": {"notes": ["The gap with spin–orbit coupling is HSE06's, less the 0.18 eV that the coupling takes from the gap in r²SCAN+rVV10 on this structure. That is only an estimate. The least direct gap with it is estimated in the same way. HSE06 itself wasn't run with the coupling, which the build that ran it can't add with 4f electrons in the core.", "The remaining notes are on the crystal's structure and ground state.", "The crystal's relaxation moved far from the starting structure.", "The earlier builds can't add it with PAW files that hold 4f electrons in the core. The two runs' gaps are 2.92 eV with the coupling and 3.10 eV without it, and the gap that is given adds that change to the ground state's own."]}, "run_times": {"this_property": ["Our DFT code, HSE06 single point with band energies (10 atoms, 3×3×3 k-mesh, bands at 5 k-points): 98 s on 16 vCPUs (Intel Xeon)."]}}